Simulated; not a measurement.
{"film": "amorphous InGaZnO₄", "defect": "one H in an oxygen vacancy", "method": "Plane-wave PAW DFT in VASP 6.6.1, with the potentials In_d, Ga_d_GW, Zn, O and H, at 450 eV, in a periodic amorphous cell of about 72 metal atoms, made self-consistent at the one k-point (¼, ¼, ¼). Each run begins with a rough one in PBEsol, which in a charged cell gives a BRMIX warning, as it starts from neutral atoms. Every run is a single point at a structure that r²SCAN relaxed in our DFT code, in a cell that a learned potential had quenched. A defect's structure is a minimum from a search about one site. It needn't be the lowest there, nor its charge the stable one. The cell has one defect for about 100 O, and a uniform background cancels any charge. Its O are matched to the perfect film's by the least movement, which also names any vacant site, and a distance from the defect is from the nearest of that site and its H. r²SCAN and LAK are meta-GGAs, and HSE06 is a screened hybrid. A shift is a core electron's binding energy, as XPS sees it, less its element's mean in the perfect cell. An initial-state shift has no hole, and is that of the depth of r²SCAN's 1s level, for the metals too. A shift with the hole comes from the cost in total energy of taking an electron from one atom's O 1s, In 3d, Ga 2p or Zn 2p shell and out of the cell, while the valence electrons relax, without spin, and the atoms and the other core electrons are held. That cost less the 1s level's depth is set against its mean over eight O, or two atoms of that metal, drawn at random from the perfect cell, and the difference is added to the initial-state shift. A defect's cell is aligned with the perfect one on the levels of the half of the atoms that lie furthest from the defect. The atoms described are any hydroxyl's O, the nearest metal to any H on metal and, where electrons are trapped, the nearby metal or pair of metals whose spheres gain most s electrons in r²SCAN. Beside an H, those must also match the metals that hold the electrons in our DFT code. If that leaves no O or no metal, the most changed one is added, which is that within 4 Å whose 1s level the defect moves most, up or down. In, Ga and Zn count as bonded to O within 2.65, 2.35 and 2.5 Å, and to H within 2.45, 2.2 and 2.25, and H to O within 1.3.", "film's_making": "The film is modelled by 8 cubic, periodic and stoichiometric cells of 168 atoms, with no surface and no hydrogen of their own. A learned potential cooled each from a melt, at 10 K/ps from 1,900 to 700 K, at no pressure. r²SCAN relaxed the cells to zero pressure, though a cube keeps a shear stress of about 1 GPa, and aged them: it put a vacancy (neutral, and +2) or a proton at each O, or a hydride beside each metal atom, relaxed, undid that and relaxed again, and kept any form that was over 0.04 eV lower with no O–O or metal–metal bond. A wider search can still find lower ones. A sputtered or ALD film isn't made so, and its structure may differ.", "known_errors": "An initial-state shift can have the wrong sign beside a defect: in our first 450 or so defects, r²SCAN's hole added 0.4 to 1.0 eV at a hydroxyl, and took 0.3 to 1.0 eV from a metal with trapped electrons, 0.2 ± 0.1 from a hydride's metal and 0.1 ± 0.2 from an O beside a vacancy. Beside a charged defect that was alone, with no free carriers, the shifts would be roughly 0.2 eV higher for each positive charge and lower for each negative one, which can be 100% of them, and that isn't added. The few drawn atoms leave the zero of the shifts with a hole unsure by about 0.04 eV, or 8% of a shift of 0.5 eV. In five defects' cells, a cutoff of 600 eV or four k-points moved r²SCAN's shifts by at most 0.01 eV, or 2% of their mean size. Between gases, such shifts were within about 5% of those of PySCF with all electrons, though each metal had only two or three gases. No larger cell was tried, and no second code has repeated a film.", "lab_check": "Against hydroxyls' measured O 1s shifts in eight crystalline hydroxides and oxyhydroxides, r²SCAN's were 14% (0.16 eV) off on average, mostly too small, which passes our bar of 25%. LAK's and HSE06's were 12% off. In amorphous InGaZnO₄, ZnGa₂O₄ and ZnAl₂O₄, seven separations of O 1s from a metal's line, less the same in that metal's own oxide, were 92% (0.23 eV) off in r²SCAN, which misses that bar, though the sources themselves scatter by 0.1 to 0.3 eV. The shifts of metal–metal bonds in GaSe and InSe had the right sign and were 33% too small, but are too few for a test. No shift at a vacancy or a hydride was checked.", "series": "XPS shifts: single H atoms in oxygen vacancies in amorphous InGaZnO₄", "cell": {"name": "cell 7, site 126", "atoms_with_no_defect": "In24 Ga24 Zn24 O96", "side_Å": 12.85, "film's_density_g/cm³": 5.84}, "charge": "−1", "hydrogen_is": "H on metal", "metals_about_the_vacant_site_in_the_perfect_film": "In3Ga", "atoms_within_4_Å_of_the_defect_or_described_below,_by_their_numbers_in_this_cell,_xyz_in_Å": "the vacant site: 0.13 0.81 -0.28; H 167: 0.00 0.00 0.00; Ga 40: 1.26 -0.25 1.03; In 14: -1.29 -0.53 -1.56; Ga 44: -1.21 2.29 -1.13; O 94: 2.19 1.30 0.54; In 17: 1.43 2.38 -1.31; O 107: -2.32 0.96 -0.18; O 122: 1.56 -1.97 0.08; O 127: 0.06 0.38 2.54; O 130: -1.47 -2.10 -0.14; In 15: -1.88 0.48 1.82; O 115: 0.38 -1.21 -2.54; Ga 33: 0.06 -3.04 -0.04; O 118: -1.58 1.44 -2.73; O 90: 0.95 3.90 0.53; O 106: 3.02 1.12 -1.90; O 151: -1.37 2.83 1.95; O 85: 2.36 -0.91 2.38; Ga 43: -0.78 4.25 0.85; Ga 28: 2.81 2.52 1.71; Zn 65: 0.06 2.25 3.20; O 79: -1.88 3.97 -0.64; O 137: -2.65 -1.34 2.45", "about_this_form": ["A wider search in r²SCAN has since found a lower form at this site and charge.", "Its H is bonded as at charge +1, and metals nearby trap the two further electrons. Except in Ga-rich films with no In, such forms nearly always lie over their site's form at +1 in HSE06, even with the Fermi level at the conduction edge.", "The film doesn't go back once this defect is undone, so its changes include a lasting rearrangement."], "atoms": [{"line": "O 1s of atom 137", "is": "the most changed O within 4 Å", "neighbours_(and_how_many_O_each_metal_has)": "Zn at 1.89 Å (4 O), Zn at 1.90 Å (4 O), In at 2.08 Å (5 O)", "from_the_defect_Å": 3.85, "in_the_perfect_film": "Zn at 1.99 Å (4 O), Zn at 2.03 Å (4 O), Ga at 2.11 Å (6 O), In at 2.23 Å (6 O)", "moved_from_there_Å": 0.6, "initial-state_shift_in_r²SCAN_eV": -0.23, "of_which_the_change_from_the_perfect_film_eV": -0.8, "shift_with_the_hole_eV": {"r²SCAN": -0.37, "LAK": -0.37, "HSE06": -0.4}}, {"line": "Ga 2p of atom 40", "is": "the nearest metal to an H on metal", "neighbours": "O at 1.86, 1.87, 1.99 and 2.02 Å; H at 1.65 Å; nearest metal Zn at 2.93 Å", "from_the_defect_Å": 1.65, "in_the_perfect_film": "O at 1.89, 1.92, 1.93, 1.99 and 1.99 Å; nearest metal Zn at 2.91 Å", "moved_from_there_Å": 0.34, "initial-state_shift_in_r²SCAN_eV": -0.14, "of_which_the_change_from_the_perfect_film_eV": 0.17, "shift_with_the_hole_eV": {"r²SCAN": -0.34, "LAK": -0.32, "HSE06": -0.37}}, {"line": "Ga 2p of atom 44", "is": "a metal with a share of the trapped electrons", "neighbours": "O at 1.84, 1.88 and 1.98 Å; nearest metal In at 2.65 Å", "from_the_defect_Å": 2.17, "in_the_perfect_film": "O at 1.88, 1.91, 1.94, 1.96 and 2.04 Å; nearest metal Zn at 2.88 Å", "moved_from_there_Å": 1.81, "s_electrons_gained_in_r²SCAN": 0.16, "initial-state_shift_in_r²SCAN_eV": 0.45, "of_which_the_change_from_the_perfect_film_eV": -0.03, "shift_with_the_hole_eV": {"r²SCAN": -0.01, "LAK": -0.04, "HSE06": -0.04}}, {"line": "In 3d of atom 17", "is": "a metal with a share of the trapped electrons", "neighbours": "O at 2.11, 2.27, 2.32, 2.40 and 2.44 Å; nearest metal Ga at 2.65 Å", "from_the_defect_Å": 2.29, "in_the_perfect_film": "O at 2.12, 2.16, 2.22, 2.23, 2.23 and 2.35 Å; nearest metal Ga at 3.14 Å", "moved_from_there_Å": 0.13, "s_electrons_gained_in_r²SCAN": 0.15, "initial-state_shift_in_r²SCAN_eV": 0.21, "of_which_the_change_from_the_perfect_film_eV": 0.11, "shift_with_the_hole_eV": {"r²SCAN": -0.23, "LAK": -0.18, "HSE06": -0.32}}], "other_atoms_within_4_Å": {"columns": "the atom (and its neighbours), its distance from the defect in Å, its initial-state shift in r²SCAN, and the change in that from the perfect film, in eV", "rows": ["In 14 (5 O and 1 H, was 6 O) 2.09 -0.21 0.10", "O 94 (InGa2) 2.27 -0.24 -0.01", "O 107 (In2GaZn) 2.46 0.74 0.53", "O 122 (InGa2) 2.52 0.01 0.00", "O 127 (InGaZn2) 2.56 0.01 0.22", "O 130 (InGaZn, was In2GaZn) 2.57 -0.33 -0.62", "In 15 (5 O, was 6 O) 2.66 0.56 0.22", "O 115 (InZn2) 2.83 -0.62 0.09", "Ga 33 (4 O) 3.05 -0.17 -0.25", "O 118 (InGa2) 3.05 -0.04 -0.07", "O 90 (InGa2) 3.31 -0.04 -0.18", "O 106 (In2Ga) 3.34 -0.26 0.09", "O 151 (In2GaZn) 3.36 0.58 -0.17", "O 85 (InGaZn) 3.47 -0.69 0.33", "Ga 43 (4 O) 3.73 0.26 -0.07", "Ga 28 (4 O) 3.75 0.07 0.15", "Zn 65 (4 O) 3.76 0.34 0.13", "O 79 (Ga3) 3.76 0.66 -0.07"]}, "initial-state_shifts_in_r²SCAN_of_the_cell's_95_O": {"mean_change_from_the_perfect_film_of_the_13_within_4_Å_eV": -0.05, "greatest_eV": {"here": 0.81, "at_the_same_sites_in_the_perfect_film": 0.81}, "number_over_+0.8_eV": {"here": 1, "at_the_same_sites_in_the_perfect_film": 1}}, "rough_addition_to_the_shifts_beside_the_defect_if_it_were_alone,_with_no_background_or_free_carriers,_as_a_point_charge_in_the_film's_calculated_static_permittivity_eV": -0.2, "mean_seconds_for_one_hole_on_16_vCPUs,_with_the_last_two_starting_from_r²SCAN's_orbitals": {"the start in PBEsol": 285, "r²SCAN": 528, "LAK": 597, "HSE06": 3015}, "run_times": ["r²SCAN ground state, with core levels and field gradients, in VASP, 2 runs (168 atoms): 541 to 585 s each on 16 vCPUs (AMD EPYC, Intel Xeon).", "single points with a core hole in r²SCAN, then LAK, then HSE06, in VASP, 4 runs (168 atoms): 3,425 to 5,849 s each on 16 vCPUs (AMD EPYC, Intel Xeon).", "LAK ground state, with core levels and field gradients, in VASP (168 atoms): 667 s on 16 vCPUs (Intel Xeon).", "HSE06 ground state, with core levels and field gradients, in VASP (168 atoms): 2,651 s on 16 vCPUs (Intel Xeon)."]}